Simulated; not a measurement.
{"formula": "Ta6Nb3Zn", "space_group": "P2_1/m", "property": "Bader charges", "method": {"name": "r²SCAN, with Bader's analysis of the density", "program": "our DFT code", "known_error": "In our tests on over 100 crystals, our DFT code's and VASP's mean charges of an element differed by 0.01 e in the median, and by about 0.3 e at most, in perchlorates, where our DFT code's match a calculation with all the electrons."}, "notes": ["Sites are numbered by element in the order of the structure's list, and are given only where an element's atoms differ by 0.05 e or more.", "A Bader charge is not an oxidation state: in a salt it's usually smaller, and in an alloy it also counts how the atoms share the space.", "Our own script averages the atoms' charges, and gives any maximum of the density on a bond between two like atoms of a non-metal or metalloid to those atoms.", "Electrons between the atoms, as in an electride, count as an atom's unless the density has a maximum there.", "The values leave out spin–orbit coupling."], "structure": {"cell": {"a": 7.959, "b": 4.705, "c": 9.865, "beta": 107.2}, "sites": [["Ta", "2e", 0.0408, 0.25, 0.3945], ["Ta", "2e", 0.2617, 0.25, 0.9985], ["Ta", "2e", 0.3458, 0.25, 0.2965], ["Ta", "2e", 0.4509, 0.25, 0.5918], ["Ta", "2e", 0.6417, 0.25, 0.1885], ["Ta", "2e", 0.8682, 0.25, 0.8013], ["Nb", "2e", 0.1631, 0.25, 0.7032], ["Nb", "2e", 0.7478, 0.25, 0.4992], ["Nb", "2e", 0.9415, 0.25, 0.0953], ["Zn", "2e", 0.5612, 0.25, 0.8846]], "relaxed_in": "r²SCAN", "starting_structure": "a calculated one from the Alexandria database"}, "values": {"mean_charges_e": {"Ta": 0.05, "Nb": 0.13, "Zn": -0.7}, "charges_of_unlike_sites_e": {"Ta1": 0.01, "Ta2": 0.16, "Ta3": -0.06, "Ta4": 0.05, "Ta5": 0.13, "Ta6": 0.02, "Nb1": 0.07, "Nb2": 0.19, "Nb3": 0.13}, "mean_basin_volumes_Å3": {"Ta": 18.3, "Nb": 16.8, "Zn": 16.1}}, "ground_state": {"method": "r²SCAN", "program": "our DFT code", "energy_above_hull_meV_per_atom": 51, "magnetic_order": "none"}, "run_times": {"this_property": ["Our DFT code, r²SCAN single point with Bader charges (20 atoms, 270 k-points): 79 s on 16 vCPUs (Intel Xeon)."]}}